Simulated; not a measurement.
{"formula": "Sr6Ir5O15", "space_group": "R32", "property": "relaxed structure and formation energy", "method": {"name": "r²SCAN", "program": "Our DFT code, and our DFT code for spin–orbit coupling, in r²SCAN's locally collinear form", "known_error": "On oxides and halides in our tests, it missed measured formation enthalpies by 0.07 eV per atom and volumes by 1% on average. Its competing phases and elements may have used any of our builds. Put on one zero, their energies agreed within 0.13 meV per atom in nine of ten, but about one magnetic run in fifty ended in another state."}, "notes": ["A learned potential took the relaxation's first steps, and DFT finished it. No distortion of lower symmetry was looked for, except any that an order of spins or orbitals brings, so the crystal may be unstable against one.", "The values with spin–orbit coupling rest on a further run, with no atom moved and the spins started along c. All the others leave it out. In our tests on six compounds, our DFT code and VASP differed by 0.01 eV per atom on average in the coupling's effect on the formation energy.", "The hull is built from a list of measured and predicted phases of these elements, in the same method. Most of those were relaxed by a learned potential and then loosely by DFT, which in a few left the potential's cell as it was.", "In our tests the cohesive energies of 22 transition metals missed by 0.4 eV per atom on average, and a compound carries its elements' errors in proportion.", "A label such as Sr1 counts that element's sites, in the structure's order.", "The formation energy is relative to fcc Sr (ferromagnetic in r²SCAN, unlike the real metal; the moments lower that metal by about 8 meV per Sr atom), fcc Ir and O₂ molecules.", "Our list of phases has no other structure of this formula, so none was compared.", "The magnetic orders were compared without spin–orbit coupling, which is strong on Ir, and can change which is lowest.", "r²SCAN can choose the wrong magnetic order, or give one to a crystal that really has none."], "caution": "Some of these results are doubtful; see the notes after them.", "values": {"formation_energy_eV_per_atom": -1.909, "energy_above_hull_meV_per_atom": 46, "cohesive_energy_eV_per_atom": 5.33, "band_gap_eV": 0.45, "gap_is_direct": false, "least_direct_gap_eV": 0.47, "density_g_per_cm3": 8.04, "volume_Å3_per_atom": 13.72, "magnetic_order": "ferromagnetic", "kind_of_order_is_decided_in_this_method": false, "net_moment_μB_per_formula_unit": 1.0, "formation_energy_with_spin_orbit_eV_per_atom": -1.925, "band_gap_with_spin_orbit_eV": 0.5, "dimensions_of_bonding": 3, "is_polar": false, "nearest_neighbours_Å": {"Ir–O": 2.01, "Sr–O": 2.47}, "neighbours": {"Sr1": "8 O at 2.47 to 2.75 Å [2 more O at 3.45 Å]", "Sr2": "10 O at 2.56 to 3.26 Å", "Ir1": "6 O at 2.06 Å [distorted IrO₆ trigonal prism]", "Ir2": "6 O (3 at 2.01 and 3 at 2.10 Å) and 1 Ir at 2.61 Å [IrO₆ octahedron, angles 78 to 103°]", "Ir3": "6 O (3 at 2.04 and 3 at 2.05 Å) and 2 Ir at 2.52 and 2.61 Å [IrO₆ octahedron, angles 86 to 97°]", "O1 and O2": "2 Ir at 2.04 to 2.10 Å (76 to 78° apart) and 4 Sr at 2.56 to 2.94 Å", "O3": "2 Ir at 2.01 and 2.06 Å (88° apart) and 3 Sr (1 at 2.47, 1 at 2.59 and 1 at 3.26 Å)"}, "shortest_distances_of_other_pairs_Å": {"Sr–Ir": 3.26, "Sr–Sr": 3.71}, "lowest_mixture_of_other_formulas": [{"formula": "Sr7Ir4O15", "space_group": "P2_1", "share_of_atoms": 0.5, "formation_energy_eV_per_atom": -2.135, "structure_is_by_analogy": true}, {"formula": "SrIrO3", "space_group": "Cmcm", "share_of_atoms": 0.481, "formation_energy_eV_per_atom": -1.845, "structure_is_by_analogy": true}, {"formula": "Ir", "share_of_atoms": 0.019}], "energy_above_that_mixture_meV_per_atom": 46}, "structure": {"cell": {"a": 9.604, "c": 13.398}, "sites": [["Sr", "9d", 0.6459, 0, 0], ["Sr", "9e", 0.3245, 0, 0.5], ["Ir", "3a", 0, 0, 0], ["Ir", "6c", 0, 0, 0.2113], ["Ir", "6c", 0, 0, 0.4061], ["O", "9e", 0.8317, 0, 0.5], ["O", "18f", 0.016, 0.1747, 0.6879], ["O", "18f", 0.038, 0.8705, 0.1086]], "relaxed_in": "r²SCAN", "before_relaxation": {"source": "a guess, made by putting other elements into another crystal's structure, and relaxing or resizing it with learned potentials", "space_group": "R32", "cell": {"a": 9.599, "c": 13.49}, "sites": [["Sr", "9d", 0.6491, 0, 0], ["Sr", "9e", 0.3197, 0, 0.5], ["Ir", "3a", 0, 0, 0], ["Ir", "6c", 0, 0, 0.2107], ["Ir", "6c", 0, 0, 0.3988], ["O", "9e", 0.8427, 0, 0.5], ["O", "18f", 0.0197, 0.1807, 0.6931], ["O", "18f", 0.046, 0.8783, 0.1087]]}}, "notes_on_the_results": {"notes": ["Another state ties with parallel spins, which are shown by convention.", "Through its 8 O, Sr1 shares faces with 4 Sr and 2 Ir, edges with 2 Sr and 3 Ir, and corners with 6 Sr and 4 Ir. Through its 10 O, Sr2 shares faces with 4 Sr and 4 Ir, edges with 4 Sr and 2 Ir, and corners with 6 Sr and 4 Ir. Through its 6 O, Ir1 shares faces with 2 Ir, and edges with 9 Sr. Through its 6 O, Ir2 shares faces with 3 Sr and 2 Ir, edges with 3 Sr, and corners with 6 Sr. Through its 6 O, Ir3 shares faces with 6 Sr and 2 Ir, and corners with 6 Sr.", "The magnetic order is undecided, since the lowest states are too close to rank with confidence. The spins lie 7.1 Å or more apart and hardly couple, so they would be paramagnetic at all but the lowest temperatures.", "A distortion to a lower symmetry strains the crystal by up to 0.2% and shifts atoms by up to 0.05 Å, which is averaged out in the structure that is given. Before that averaging, Ir1 has 6 O (2 at 2.04, 2 at 2.05 and 2 at 2.10 Å).", "The band gap is indirect, from a point near k = (0, 0.71, 0.14) to the zone-boundary point k = (0.5, 0, 0.5). Both edges of the gap belong to the minority spin. The least direct gap within one spin lies at a point near k = (0.11, 0.56, 0.02). Here k is in the reciprocal axes of the conventional cell.", "Without a U, the gap in r²SCAN of a compound with moments on an open d shell can be several times too narrow.", "Spin–orbit coupling takes its largest spin moment from 0.42 to 0.13 μB.", "The two runs' gaps are 0.51 eV with the coupling and 0.46 eV without it, and the gap that is given adds that change to the ground state's own. With the coupling, single spins ended up to 87° from their starting order and axis, so its changes include that.", "With spin–orbit coupling, Ir's spin density can point many ways within each atom, and r²SCAN has no unique form for that. The run with it takes the locally collinear form, which follows the spin's direction at each point. The gap and Ir's spin can depend strongly on that choice, and on the code. The projected form, which is our DFT code's default and takes only the spin along one axis, tends to give narrower gaps, and the multicollinear form wider ones. None is known to be the most accurate. We haven't tested this form's energies or densities of states against another code."]}, "run_times": {"relaxation_and_ground_state": ["The learned potential PET-MAD, first guess at the structure, which DFT may not use (26 atoms): 18 s on 4 vCPUs (AMD EPYC).", "Our DFT code, r²SCAN single point, 2 runs (26 atoms, spin-polarised): 55 s (54 k-points, light settings) and 81 s (32 k-points) on 4 vCPUs (AMD EPYC).", "Our DFT code, r²SCAN single point, 10 runs (spin-polarised): from 24 s (26 atoms, 108 k-points, light settings) to 82 s (26 atoms, 250 k-points) on 16 vCPUs (AMD EPYC), summing to 6.1 min.", "Our DFT code, r²SCAN relaxation (26 atoms, 108 k-points, spin-polarised, 8 steps): 3.9 min on 16 vCPUs (AMD EPYC).", "Our DFT code, r²SCAN single point (26 atoms, 108 k-points, light settings): 22 s on 4 vCPUs (AMD EPYC).", "Our DFT code, r²SCAN single point, 22 runs (spin-polarised): from 14 s (26 atoms, 48 k-points, light settings) to 89 s (52 atoms, 60 k-points) on 16 vCPUs (AMD EPYC), summing to 12 min.", "Our DFT code, r²SCAN relaxation, 2 runs (spin-polarised, 8 steps): 41 s (26 atoms, 54 k-points) and 68 s (52 atoms, 30 k-points) on 16 vCPUs (AMD EPYC).", "Our DFT code, r²SCAN single point with band energies, 2 runs (26 atoms, 120 k-points, spin-polarised): 61 s (bands at 55 k-points) and 1.7 min (bands at 121 k-points) on 16 vCPUs (AMD EPYC).", "Our DFT code, r²SCAN single point with band energies (26 atoms, 36 k-points, bands at 19 k-points, spin-polarised): 67 s on 16 vCPUs (Intel Xeon).", "Our DFT code, r²SCAN+SOC single point with band energies (26 atoms, 36 k-points, bands at 19 k-points, with a search for the band edges over many further k-points): 13 min on 16 vCPUs (Intel Xeon).", "Together these used 11 vCPU-hours."]}}